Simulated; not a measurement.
{"formula": "BaAu2", "space_group": "P6/mmm", "property": "relaxed structure and formation energy", "method": {"name": "r²SCAN", "program": "our DFT code", "known_error": "On alloys and other crystals with few anions or none in our tests, it missed measured formation enthalpies by 0.05 eV per atom and volumes by 1.5% on average."}, "notes": ["A learned potential took the relaxation's first steps, and DFT finished it. No distortion of lower symmetry was looked for, except any that an order of spins or orbitals brings, so the crystal may be unstable against one.", "The values with spin–orbit coupling rest on a further run, with no atom moved. All the others leave it out. In our tests on six compounds, our DFT code and VASP differed by 0.01 eV per atom on average in the coupling's effect on the formation energy.", "The hull is built from a list of measured and predicted phases of these elements, in the same method. Most of those were relaxed by a learned potential and then loosely by DFT, which in a few left the potential's cell as it was.", "In our tests the cohesive energies of 22 transition metals missed by 0.4 eV per atom on average, and a compound carries its elements' errors in proportion.", "The states at the Fermi level are averaged over about 0.1 eV.", "The formation energy is relative to bcc Ba and fcc Au."], "structure": {"cell": {"a": 4.841, "c": 4.196}, "sites": [["Ba", "1a", 0, 0, 0], ["Au", "2d", "1/3", "2/3", 0.5]], "relaxed_in": "r²SCAN", "before_relaxation": {"source": "a measured one from the Crystallography Open Database", "space_group": "P6/mmm", "cell": {"a": 4.804, "c": 4.119}, "sites": [["Ba", "1a", 0, 0, 0], ["Au", "2d", "1/3", "2/3", 0.5]]}}, "values": {"formation_energy_eV_per_atom": -0.817, "energy_above_hull_meV_per_atom": 0, "cohesive_energy_eV_per_atom": 3.78, "band_gap_eV": 0.0, "states_at_fermi_level_per_eV_per_atom": 0.29, "unenhanced_sommerfeld_coefficient_mJ_per_K2_per_mol_of_atoms": 0.68, "density_g_per_cm3": 10.36, "volume_Å3_per_atom": 28.38, "magnetic_order": "none", "formation_energy_with_spin_orbit_eV_per_atom": -0.798, "band_gap_with_spin_orbit_eV": 0.0, "states_at_fermi_level_with_spin_orbit_per_eV_per_atom": 0.33, "dimensions_of_bonding": 3, "is_polar": false, "nearest_neighbours_Å": {"Au–Au": 2.79, "Ba–Au": 3.49}, "neighbours": {"Ba": "12 Au at 3.49 Å", "Au": "3 Au at 2.79 Å and 6 Ba at 3.49 Å"}, "lowest_mixture_of_other_formulas": [{"formula": "Ba3Au5", "space_group": "Cmcm", "share_of_atoms": 0.593, "formation_energy_eV_per_atom": -0.81, "structure_is_by_analogy": true}, {"formula": "Ba3Au8", "space_group": "Immm", "share_of_atoms": 0.407, "formation_energy_eV_per_atom": -0.672, "structure_is_from": "Alexandria"}], "energy_above_that_mixture_meV_per_atom": -63}, "measured": ["Measured at an unlisted temperature: a = 4.804 Å and c = 4.119 Å (Atti della Accademia Nazionale dei Lincei, Classe di Scienze Fisiche, Matematiche e Naturali, Rendiconti, Serie 8 48, 235, 1970; COD 1510358). The relaxed volume is 3.4% larger.", "Measured: volume 27.44 Å³/atom (diffraction)."], "notes_on_the_results": {"notes": ["Learned potentials relaxed some other structures of this formula and put them higher, and DFT didn't calculate them. The nearest is in space group Cmcm, and is estimated to lie about 190 meV per atom higher.", "The relaxed crystal is itself among the listed phases, one from the Materials Project, and the Materials Project or the COD lists a sample in its space group.", "No lower state came from starting with parallel spins."]}, "run_times": {"relaxation_and_ground_state": ["Our DFT code, r²SCAN single point, 4 runs (3 atoms): from 3 s (150 k-points, spin-polarised) to 21 s (576 k-points, spin-polarised, light settings) on 4 vCPUs, summing to 44 s.", "Our DFT code, r²SCAN relaxation (3 atoms, 576 k-points, 6 steps): 24 s on 4 vCPUs (Intel Xeon).", "Our DFT code, r²SCAN relaxation (3 atoms, 3,136 k-points, 4 steps): 7 s on 16 vCPUs (AMD EPYC).", "Our DFT code, r²SCAN single point with band energies (3 atoms, 640 k-points, bands at 224 k-points): 14 s on 4 vCPUs (Intel Xeon).", "Our DFT code, r²SCAN single point with density of states (3 atoms, 2,016 k-points): 22 s on 4 vCPUs (Intel Xeon).", "Our DFT code, r²SCAN+SOC single point with density of states (3 atoms, 2,016 k-points): 26 s on 16 vCPUs (AMD EPYC).", "Together these used 16 vCPU-minutes."]}}